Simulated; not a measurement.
{"material": "amorphous SiO₂/largely crystalline HfO₂ with an oxide layer of 50% Dy and 50% Sm", "family": "dipole layers between amorphous silica and largely crystalline hafnia", "design": {"dopant": "Dy", "codopant": "Sm", "share": 50}, "added_cations_1e14_per_cm2": {"Dy": 3.63, "Sm": 3.63}, "method": "Learned potentials made this structure. NEP89 quenched the two films, and PET-MAD relaxed them, and then, with every mass set to 25 u, melted the middle of the stack at 5000 K, held it at 3200 K for 4.5 ps, cooled it to 1400 K in 9 ps and then to 100 K, and relaxed it. r²SCAN in our DFT code at 500 eV (PAW, Γ point, dipole correction) then relaxed it for up to 12 steps, towards 0.12 eV/Å. Atoms tagged 0 stayed where the potentials put them, and those tagged 2 moved as one body. The undoped stacks' and crystalline oxides' values were calculated beforehand in our DFT code, with the same PAW files. A threshold shift is the vacuum step of a blank, which is the same stack with a layer of HfO₂, less this stack's. The learned potential is poor for open 4f shells, so it melted Y in place of Dy, and only the DFT relaxation tells the two apart. There Dy is trivalent, with its 4f electrons held in the core, so their levels are left out of the gap. The learned potential is poor for open 4f shells, so it melted Y in place of Sm, and only the DFT relaxation tells the two apart. There Sm is trivalent, with its 4f electrons held in the core, so their levels are left out of the gap.", "check_against_measurements": "This method missed its check: for six elements, differences between mean shifts were 0.32 V off, where 0.25 was allowed and predicting no change gives 0.44. That supports a large change's direction, and not its size. The other quantities are unchecked. Measured with Dy alone, in other stacks: about −0.25 V from a 1 nm cap, of which an unknown share reached the interface (Van Elshocht et al., Journal of Vacuum Science and Technology B 27, 209, 2009). No measured shift was compared for Sm.", "limits": "There is no silicon channel, gate metal or fixed charge, and the layer was put at the interface by hand. The potentials have no explicit long-range electrostatics. PET-MAD's energies favour large dipoles more than r²SCAN's do, so it probably exaggerates differences between layers. The slab's free faces can set its gap. The melt's height is fixed by an assumed volume for each oxide, which the added thickness mostly repeats.", "note": "This is one small glass. Its step scatters from glass to glass by 0.6 to 1.2 V, depending on the layer, so only the mean of many is a prediction. A state's shares are as our DFT code divides it among the atoms, and another division would give other shares.", "caution": "Some of these results are doubtful; see the notes after them.", "zero_of_the_shifts": "The blank only adds HfO₂ to HfO₂, which should shift nothing, yet its vacuum step lies 0.26 ± 0.05 V from that of the stack with no layer, for an unknown cause. So the zero of these shifts is unsure by about that much, and those from the blank were mostly more negative than the measured ones.", "threshold_shift_of_all_cells_V": {"mean": -0.524, "standard_error": 0.077, "cells": 128, "mean_from_the_stack_with_no_layer": -0.259}, "r2SCAN": {"vacuum_step_hafnia_less_silica_eV": -1.054, "slab_gap_eV": 4.157, "highest_filled_state_shares": {"Si": 0.01, "O": 0.94, "Hf": 0.02, "Sm": 0.04, "Dy": 0.0}, "lowest_empty_state_shares": {"Si": 0.0, "O": 0.39, "Hf": 0.61, "Sm": 0.0, "Dy": 0.0}, "threshold_shift_V": -0.474, "largest_force_left_eV_per_angstrom": 0.064, "dopants": {"Dy": {"effective_coordination_number": 5.14, "oxygen_bond_angstrom": 2.226, "share_of_its_oxygens_on_Si": 0.32, "share_of_its_oxygens_on_Hf": 0.58}, "Sm": {"effective_coordination_number": 5.37, "oxygen_bond_angstrom": 2.33, "share_of_its_oxygens_on_Si": 0.41, "share_of_its_oxygens_on_Hf": 0.47}}, "Si_O_Si_bridges": 44, "oxygens_on_one_Si": 8, "O_O_bonds": 0}, "structure_from_the_learned_potentials": {"cell_angstrom": [10.5, 10.5, 29.0], "elements": "Si O O O O O O O O O Si O Si O O Si Si Si O O O O Si O O O O O Si O O Si O O O Si Si O O O O O O O O Si O Si O O Si Si Si O Si Si Si Si O O Si O O Si O O O Si O O Si O O O Hf Hf Hf O O Hf Hf O O O O Hf O O O Hf O O Hf O O O Hf O O Hf Hf Hf O Hf O O O O Hf O Hf O O O Hf Hf O O O O Hf O Hf O Hf O O O O Hf O O O O O O O Hf O O O O Hf Hf O O Sm Sm O Sm O Sm Dy O O Dy O Dy O Dy O O O O", "tags": "10111111100010110000100100100100111111000100100010111111100011001100011121121111111122221112121212122121122122222111212221212212122211211121122211111111111111111111", "positions_angstrom": [[6.845, 4.32, 11.769], [1.604, 3.578, 8.7], [9.046, 1.641, 9.612], [10.225, 3.608, 10.681], [7.962, 5.481, 12.009], [8.126, 9.684, 9.883], [7.43, 0.137, 12.279], [5.836, 4.724, 10.541], [5.592, 9.526, 10.658], [5.848, 6.997, 9.063], [1.526, 3.075, 7.167], [8.261, 9.441, 5.436], [9.18, 2.422, 10.99], [1.726, 1.472, 7.102], [10.012, 7.006, 11.858], [0.929, 6.886, 11.03], [8.939, 3.014, 6.082], [4.393, 4.19, 7.109], [9.164, 0.213, 7.559], [5.529, 4.785, 6.051], [4.003, 1.105, 10.634], [5.599, 0.946, 6.265], [9.341, 0.075, 5.942], [0.118, 9.794, 13.289], [7.541, 5.536, 7.62], [2.897, 3.779, 6.504], [6.274, 4.182, 13.27], [0.413, 10.182, 5.68], [8.28, 0.438, 8.88], [2.329, 3.084, 11.104], [4.138, 5.215, 8.342], [7.196, 8.347, 6.068], [1.377, 5.447, 10.547], [7.518, 8.069, 11.81], [0.583, 10.236, 10.502], [0.486, 0.263, 12.057], [1.475, 9.257, 9.534], [4.276, 8.82, 16.599], [1.435, 9.415, 7.92], [3.192, 10.084, 6.032], [8.231, 4.339, 5.379], [9.877, 1.479, 12.125], [5.116, 2.912, 7.805], [6.744, 0.899, 8.594], [8.457, 6.712, 9.752], [7.1, 5.345, 6.061], [7.702, 2.66, 7.106], [7.386, 6.855, 8.564], [2.983, 9.292, 10.117], [7.171, 6.848, 5.381], [1.25, 3.888, 10.236], [4.903, 5.809, 9.686], [3.098, 1.851, 11.778], [7.745, 3.0, 11.457], [4.332, 10.166, 9.89], [8.454, 6.856, 11.36], [7.14, 9.542, 11.19], [1.708, 10.411, 6.663], [7.702, 8.119, 7.598], [9.097, 1.572, 5.29], [4.38, 1.778, 14.521], [1.934, 7.441, 12.187], [4.488, 10.1, 8.26], [6.295, 1.896, 7.403], [0.855, 7.787, 9.721], [1.98, 0.838, 12.405], [5.653, 8.899, 6.086], [4.717, 10.113, 6.651], [10.487, 3.394, 6.593], [3.322, 0.652, 14.986], [3.471, 6.756, 12.314], [3.922, 6.498, 10.748], [4.646, 5.812, 23.709], [1.399, 5.847, 19.91], [5.3, 5.797, 17.841], [6.085, 9.316, 22.183], [9.418, 2.451, 16.979], [3.889, 7.226, 18.604], [1.221, 7.76, 18.002], [7.62, 0.624, 19.401], [2.296, 7.74, 19.692], [3.45, 9.587, 19.513], [6.326, 2.319, 20.029], [8.953, 5.642, 19.487], [2.204, 5.814, 23.658], [0.834, 2.315, 22.177], [9.897, 9.314, 23.709], [4.97, 0.565, 21.891], [2.221, 8.514, 14.964], [7.638, 4.087, 19.615], [8.754, 9.34, 19.58], [10.219, 7.565, 21.895], [5.073, 9.16, 18.432], [4.971, 7.563, 21.896], [5.703, 0.916, 14.274], [10.22, 4.065, 21.893], [10.088, 9.346, 17.965], [2.204, 2.315, 23.651], [6.31, 9.222, 20.076], [8.751, 4.063, 23.286], [6.088, 2.314, 22.188], [10.462, 5.737, 17.751], [9.897, 5.814, 23.709], [7.82, 7.457, 19.573], [3.245, 2.012, 18.918], [4.97, 4.063, 21.895], [2.246, 0.562, 21.696], [3.197, 5.379, 13.072], [0.836, 5.815, 22.183], [2.204, 9.318, 23.656], [3.498, 4.062, 23.283], [7.455, 2.317, 23.665], [7.498, 4.06, 21.702], [7.981, 2.441, 15.589], [2.222, 3.866, 19.465], [2.641, 7.412, 16.536], [7.498, 0.57, 21.702], [1.023, 2.266, 20.125], [7.497, 7.564, 21.701], [4.645, 9.313, 23.707], [3.498, 0.562, 23.281], [8.704, 2.474, 19.053], [6.085, 5.813, 22.185], [0.907, 3.984, 18.01], [3.499, 7.563, 23.284], [7.455, 9.318, 23.656], [9.11, 7.479, 17.846], [2.248, 4.066, 21.697], [0.924, 9.298, 20.054], [8.75, 7.564, 23.285], [9.899, 2.313, 23.706], [10.219, 0.564, 21.891], [6.475, 7.602, 17.986], [6.525, 4.158, 17.947], [4.646, 2.312, 23.71], [3.993, 4.448, 18.682], [1.197, 0.112, 17.699], [2.007, 0.586, 19.502], [7.455, 5.815, 23.658], [8.839, 0.462, 17.635], [6.347, 5.878, 19.988], [2.248, 7.564, 21.701], [0.835, 9.314, 22.181], [8.751, 0.564, 23.286], [3.855, 5.874, 16.343], [4.554, 2.943, 15.639], [0.264, 7.61, 14.232], [7.951, 4.602, 14.9], [8.92, 6.525, 14.599], [1.24, 0.112, 15.342], [9.171, 4.544, 16.788], [7.851, 0.524, 14.33], [5.076, 2.5, 17.961], [3.915, 2.425, 13.067], [6.391, 5.805, 15.835], [4.72, 9.336, 14.539], [9.983, 9.085, 15.895], [4.594, 4.898, 14.539], [4.485, 7.663, 13.154], [7.782, 7.658, 16.017], [6.884, 9.233, 15.006], [0.122, 1.858, 15.6], [6.033, 0.438, 18.08], [0.959, 6.294, 16.014]]}, "structure_after_r2SCAN": {"cell_angstrom": [10.5, 10.5, 29.0], "elements": "Si O O O O O O O O O Si O Si O O Si Si Si O O O O Si O O O O O Si O O Si O O O Si Si O O O O O O O O Si O Si O O Si Si Si O Si Si Si Si O O Si O O Si O O O Si O O Si O O O Hf Hf Hf O O Hf Hf O O O O Hf O O O Hf O O Hf O O O Hf O O Hf Hf Hf O Hf O O O O Hf O Hf O O O Hf Hf O O O O Hf O Hf O Hf O O O O Hf O O O O O O O Hf O O O O Hf Hf O O Sm Sm O Sm O Sm Dy O O Dy O Dy O Dy O O O O", "tags": "10111111100010110000100100100100111111000100100010111111100011001100011121121111111122221112121212122121122122222111212221212212122211211121122211111111111111111111", "positions_angstrom": [[6.818, 4.238, 11.656], [1.604, 3.578, 8.7], [9.087, 1.628, 9.574], [10.183, 3.647, 10.639], [7.893, 5.42, 11.906], [8.125, 9.661, 9.848], [7.615, 0.06, 12.279], [5.847, 4.634, 10.403], [5.607, 9.546, 10.71], [5.848, 6.997, 9.063], [1.526, 3.075, 7.167], [8.261, 9.441, 5.436], [9.2, 2.408, 10.952], [1.726, 1.472, 7.102], [9.993, 6.886, 11.784], [0.913, 6.839, 10.956], [8.939, 3.014, 6.082], [4.393, 4.19, 7.109], [9.164, 0.213, 7.559], [5.529, 4.785, 6.051], [3.927, 1.042, 10.599], [5.599, 0.946, 6.265], [9.341, 0.075, 5.942], [0.017, 9.683, 13.165], [7.541, 5.536, 7.62], [2.897, 3.779, 6.504], [6.157, 4.057, 13.099], [0.413, 10.182, 5.68], [8.28, 0.438, 8.88], [2.224, 2.966, 11.122], [4.138, 5.215, 8.342], [7.196, 8.347, 6.068], [1.412, 5.416, 10.492], [7.503, 8.007, 11.754], [0.619, 10.225, 10.448], [0.458, 0.203, 12.004], [1.496, 9.212, 9.515], [4.249, 8.524, 16.388], [1.435, 9.415, 7.92], [3.192, 10.084, 6.032], [8.231, 4.339, 5.379], [9.956, 1.494, 12.059], [5.116, 2.912, 7.805], [6.744, 0.899, 8.594], [8.492, 6.698, 9.701], [7.1, 5.345, 6.061], [7.702, 2.66, 7.106], [7.386, 6.855, 8.564], [3.01, 9.19, 10.09], [7.171, 6.848, 5.381], [1.228, 3.855, 10.233], [4.92, 5.782, 9.661], [3.043, 1.754, 11.771], [7.743, 2.931, 11.388], [4.336, 10.114, 9.888], [8.426, 6.786, 11.304], [7.188, 9.523, 11.191], [1.708, 10.411, 6.663], [7.702, 8.119, 7.598], [9.097, 1.572, 5.29], [4.521, 1.583, 14.41], [1.93, 7.416, 12.089], [4.488, 10.1, 8.26], [6.295, 1.896, 7.403], [0.821, 7.761, 9.669], [1.966, 0.712, 12.451], [5.653, 8.899, 6.086], [4.717, 10.113, 6.651], [10.487, 3.394, 6.593], [3.464, 0.48, 14.953], [3.374, 6.583, 12.282], [3.945, 6.412, 10.756], [4.527, 5.48, 23.477], [1.292, 5.522, 19.523], [5.216, 5.476, 17.655], [5.966, 8.983, 21.951], [9.475, 2.15, 16.975], [3.829, 6.924, 18.402], [1.226, 7.628, 17.757], [7.531, 0.303, 19.216], [2.233, 7.46, 19.457], [3.371, 9.269, 19.285], [6.227, 2.0, 19.792], [8.875, 5.342, 19.396], [2.085, 5.482, 23.426], [0.716, 1.982, 21.945], [9.778, 8.981, 23.477], [4.851, 0.232, 21.659], [2.135, 8.263, 14.819], [7.57, 3.782, 19.398], [8.665, 9.007, 19.39], [10.1, 7.232, 21.663], [5.023, 8.84, 18.229], [4.852, 7.231, 21.664], [5.814, 0.709, 14.124], [10.101, 3.732, 21.661], [10.014, 9.049, 17.796], [2.085, 1.982, 23.419], [6.221, 8.909, 19.875], [8.632, 3.73, 23.054], [5.969, 1.981, 21.956], [10.436, 5.414, 17.642], [9.778, 5.481, 23.477], [7.756, 7.128, 19.393], [3.171, 1.684, 18.649], [4.851, 3.73, 21.663], [2.127, 0.229, 21.464], [2.918, 5.212, 12.966], [0.717, 5.482, 21.951], [2.086, 8.985, 23.424], [3.379, 3.729, 23.051], [7.336, 1.984, 23.433], [7.379, 3.727, 21.47], [7.834, 2.096, 15.82], [2.154, 3.503, 19.21], [2.614, 7.134, 16.343], [7.379, 0.237, 21.47], [0.945, 1.934, 19.9], [7.378, 7.231, 21.469], [4.526, 8.981, 23.475], [3.379, 0.23, 23.049], [8.654, 2.142, 18.984], [5.966, 5.48, 21.953], [0.815, 3.533, 17.752], [3.38, 7.23, 23.052], [7.336, 8.985, 23.424], [9.109, 7.137, 17.7], [2.129, 3.733, 21.465], [0.831, 8.995, 19.831], [8.631, 7.231, 23.053], [9.78, 1.98, 23.474], [10.1, 0.231, 21.659], [6.424, 7.288, 17.817], [6.462, 3.863, 17.737], [4.527, 1.979, 23.478], [3.919, 4.105, 18.474], [1.058, -0.073, 17.508], [1.947, 0.279, 19.291], [7.336, 5.482, 23.426], [8.789, 0.167, 17.517], [6.245, 5.547, 19.776], [2.129, 7.231, 21.469], [0.716, 8.982, 21.949], [8.632, 0.231, 23.054], [3.737, 5.54, 16.185], [4.697, 2.786, 15.485], [0.161, 7.322, 14.121], [7.754, 4.171, 14.913], [8.848, 6.108, 14.552], [1.307, -0.071, 15.139], [9.07, 4.22, 16.822], [8.137, 0.214, 14.462], [5.06, 2.175, 17.73], [3.919, 2.299, 13.029], [6.237, 5.574, 15.718], [4.818, 9.133, 14.397], [9.787, 8.829, 15.715], [4.455, 4.718, 14.33], [4.456, 7.273, 13.244], [7.719, 7.31, 15.896], [6.872, 8.926, 14.912], [-0.216, 1.47, 15.311], [5.975, 0.101, 17.869], [0.911, 5.973, 15.936]]}, "notes_on_the_results": {"known_limit": "Where our DFT code holds a lanthanide's 4f shell in the core, it uses pslibrary's PAW files with an added f projector. That projector was set by agreement with VASP, so a repeat in VASP isn't wholly independent. "}, "run_times": ["melt and quench of 2 cells with the learned potential PET-MAD, 64 runs (164 atoms): 3,714 to 6,602 s each on 4 vCPUs (AMD EPYC).", "r²SCAN relaxation in our DFT code, 128 runs (164 atoms): 125 to 1,239 s each on 16 vCPUs (AMD EPYC, Intel Xeon).", "HSE06 single point in our DFT code, 4 runs (164 atoms): 522 to 854 s each on 16 vCPUs (AMD EPYC, Intel Xeon)."]}